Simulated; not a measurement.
{"material": "K on GaP(001)", "family": "semiconductors under one contact", "design": {"semiconductor": "GaP", "face": "(001)", "contact": "K"}, "name": "K on GaP(001)", "semiconductor": "GaP", "semiconductor_face": "(001)", "contact": "K", "contact_structure": "bcc", "contact_space_group": "Im-3m", "spin": "none, so any magnetic order is left out", "terminating_element": null, "segregated_element": null, "method": "Periodic cells of alternating semiconductor and contact, each with two interfaces and its own orientation of the contact, which takes the strain. The learned potential PET-MAD chose each cell's endings and arrangement. Our DFT code then relaxed all but the semiconductor's middle in r²SCAN (PAW, 480 eV). A barrier joins r²SCAN's Fermi level to the bulk's HSE06 band edges through the electrostatic potential in that middle, with spin–orbit coupling in the valence edge. It and the interface energy are means of the cell's two interfaces. The interface energy is against the bulk semiconductor and the strained contact, whose strain energy is the learned potential's, at the chemical potentials given, which are in the middle of any range that is left free, and against the pure element for any added atoms. That with no reservoir has each cell at the potentials that favour it least, of those that the two crystals allow. A relaxation has settled once its forces are under 0.12 eV/Å and the next step promises under 0.03 eV, or once they are under 0.35 eV/Å and two steps have gained under 0.03 eV.", "check_against_measurements": {"summary": "The calculated electron barriers were compared with 84 published values, for cleanly laid metals and a few silicides on 16 semiconductors, and their difference between two semiconductors under one contact was 0.42 eV off (root mean square), or 0.38 eV without two partly finished cases. Diamond, SiC, GaN and ZnO were then set aside, as their barriers had been 0.6 to 1.2 eV off in separate checks of changing the contact, and on the other eleven it was 0.30 eV off, against 0.58 eV for predicting none, with barriers that were 0.16 eV too low on average, and nearly 0.4 eV on ZnS, ZnTe and CdTe. The difference between two contacts on one III–V crystal was worse than predicting none, and so was that between two nitrides or other such compounds on Si or Ge. On Ge, counting a later comparison, six of the seven contacts that were calculated under 0.35 eV measure 0.49 to 0.60. The ordered alloys, InAs, GaSb, AlSb, AlP, BP, BAs, BeTe, CdSe, the polar faces of CdS, compound contacts on any of these but Si and Ge, hole barriers, interface energies and the effect of changing the face are unchecked.", "properties": {"electron barrier": {"bar": "missed, with an error in a change of 0.42 eV, against a bar of 0.40 and 1.50 for predicting no change, once two partly finished cases are counted", "least_change_taken_as_resolved": "0.45 eV"}}, "failed": {"a barrier's change between two contacts on one III–V crystal": "an error in a change of 0.22 eV, against a bar of 0.40 and 0.17 for predicting no change", "a barrier's change between two nitrides or other such compounds on Si or Ge": "an error in a change of 0.36 eV, against a bar of 0.40 and 0.26 for predicting no change"}}, "notes": ["every interface is clean and at 0 K; the search lets the outer 3 to 4 Å of each crystal mix, which for a reactive metal can take up most or all of the contact, as that may be only 11 Å thick", "the search is short and can miss the lowest arrangement, and the barriers have no image lowering or band bending", "the k-mesh is shifted to leave out the zone's centre, so states at a band's very edge aren't sampled; a negative barrier means that the Fermi level lies in the band, and its size is rough", "VASP supplied the band edges' small steps from the k-mesh to the true extrema, and the spin–orbit shift"], "caution": "Some of these results are doubtful; see the notes after them.", "electron_barrier_eV": null, "hole_barrier_eV": null, "hse06_band_gap_eV": 2.23, "interface_energy_J_per_m2": null, "interface_energy_with_no_reservoir_J_per_m2": null, "values_are": "means over the cells", "cells_without_a_result": 0, "barrier_standard_error_eV": null, "barrier_standard_error_is": "from these cells' scatter", "chemical_potentials_against_the_elements_eV": {"Ga": -0.53, "P": -0.53, "K": 0.0}, "cells": [{"contact_face": "(110)", "contact_strains_percent": [2.0, -3.8], "area_angstrom2": 59.4, "formula": "Ga32K14P37", "electron_barrier_eV": 0.51, "hole_barrier_eV": 1.72, "interface_energy_J_per_m2": -0.06, "k_mesh": [4, 4, 1], "largest_force_eV_per_angstrom": 0.064, "relaxation_settled": true, "thickest_mixed_layer_angstrom": 2.7, "contact_atoms": 14, "contact_atoms_over_3.6_angstrom_from_the_semiconductors": 3, "structure_from_the_learned_potential": {"lattice_angstrom": [[-7.707, 0.0, 0.0], [-3.854, -7.707, 0.0], [-3.015, -1.832, 37.761]], "species": ["K", "K", "K", "K", "P", "P", "P", "P", "Ga", "Ga", "Ga", "Ga", "P", "P", "P", "P", "Ga", "Ga", "Ga", "Ga", "P", "P", "P", "P", "Ga", "Ga", "Ga", "Ga", "P", "P", "P", "P", "Ga", "Ga", "Ga", "Ga", "P", "P", "P", "P", "Ga", "Ga", "Ga", "Ga", "P", "P", "P", "P", "Ga", "Ga", "Ga", "Ga", "P", "P", "P", "P", "Ga", "Ga", "Ga", "Ga", "P", "P", "P", "P", "Ga", "Ga", "Ga", "Ga", "P", "P", "P", "P", "K", "K", "K", "K", "P", "K", "K", "K", "K", "K", "K"], "cartesian_positions_angstrom": [[-9.642, -7.707, -12.666], [-5.778, -7.706, -12.657], [-9.596, -3.852, -11.482], [-5.737, -3.851, -11.481], [-3.855, -1.16, -10.241], [-7.71, -6.553, -10.242], [-7.708, -1.159, -10.24], [-3.855, -6.554, -10.24], [-1.928, -1.699, -8.85], [-5.781, -1.7, -8.849], [-9.638, -6.007, -8.851], [-5.786, -6.007, -8.852], [-5.78, -3.855, -7.73], [-1.927, -3.855, -7.73], [-5.78, -7.707, -7.3], [-9.633, -7.707, -7.299], [-7.706, 0.001, -6.023], [-3.852, 0.001, -6.022], [-7.707, -3.853, -6.218], [-3.853, -3.853, -6.218], [-3.854, -5.781, -4.769], [-7.708, -5.781, -4.769], [-7.708, -1.927, -4.769], [-3.854, -1.927, -4.769], [-5.781, -1.927, -3.406], [-1.927, -1.927, -3.406], [-5.781, -5.781, -3.406], [-9.634, -5.781, -3.406], [-5.781, 0.0, -2.044], [-1.927, 0.0, -2.044], [-5.781, -3.854, -2.044], [-1.927, -3.854, -2.044], [-3.854, -3.854, -0.681], [-7.708, -3.854, -0.681], [-7.708, 0.0, -0.681], [-3.854, 0.0, -0.681], [-3.854, -1.927, 0.681], [-7.708, -1.927, 0.681], [-3.854, -5.781, 0.681], [-7.708, -5.781, 0.681], [-9.634, -5.781, 2.044], [-5.781, -5.781, 2.044], [-5.781, -1.927, 2.044], [-1.927, -1.927, 2.044], [-1.927, -3.854, 3.406], [-5.781, -3.854, 3.406], [-5.781, 0.0, 3.406], [-1.927, 0.0, 3.406], [-7.708, -7.708, 4.769], [-3.854, -7.708, 4.769], [-3.854, -3.854, 4.769], [-7.708, -3.854, 4.769], [-7.728, -5.779, 6.13], [-3.834, -5.786, 6.134], [-3.874, -1.928, 6.135], [-7.688, -1.925, 6.142], [-5.783, -5.684, 7.444], [-1.93, -2.018, 7.454], [-9.632, -5.866, 7.525], [-5.776, -1.846, 7.536], [-5.809, -7.697, 8.636], [-9.628, -3.978, 8.864], [-5.762, -3.745, 8.873], [-9.624, -7.705, 9.095], [-4.093, -7.697, 10.163], [-7.695, -3.864, 10.218], [-3.607, 0.002, 10.252], [-3.83, -3.868, 10.245], [-8.438, -1.935, 11.514], [-4.604, -5.774, 11.602], [-3.029, -1.964, 11.603], [-6.917, -5.751, 11.638], [-5.918, -0.013, 12.868], [-5.538, -3.333, 13.452], [-9.059, -3.91, 13.869], [-1.707, -0.078, 14.047], [-7.278, -1.894, 15.736], [-6.172, -4.244, 17.524], [-9.96, -7.227, 17.372], [-2.073, -1.964, 17.711], [-6.88, -6.868, 21.699], [-6.832, -1.797, 21.077], [-3.018, -4.529, 21.732]]}, "structure_relaxed_in_r2scan": {"lattice_angstrom": [[-7.707, 0.0, 0.0], [-3.854, -7.707, 0.0], [-3.001, -1.831, 37.822]], "species": ["K", "K", "K", "K", "P", "P", "P", "P", "Ga", "Ga", "Ga", "Ga", "P", "P", "P", "P", "Ga", "Ga", "Ga", "Ga", "P", "P", "P", "P", "Ga", "Ga", "Ga", "Ga", "P", "P", "P", "P", "Ga", "Ga", "Ga", "Ga", "P", "P", "P", "P", "Ga", "Ga", "Ga", "Ga", "P", "P", "P", "P", "Ga", "Ga", "Ga", "Ga", "P", "P", "P", "P", "Ga", "Ga", "Ga", "Ga", "P", "P", "P", "P", "Ga", "Ga", "Ga", "Ga", "P", "P", "P", "P", "K", "K", "K", "K", "P", "K", "K", "K", "K", "K", "K"], "cartesian_positions_angstrom": [[-9.632, -7.702, -12.686], [-5.782, -7.711, -12.676], [-9.615, -3.855, -11.589], [-5.761, -3.853, -11.584], [-3.857, -1.182, -10.231], [-7.705, -6.526, -10.23], [-7.709, -1.185, -10.235], [-3.852, -6.525, -10.235], [-1.928, -1.721, -8.873], [-5.782, -1.721, -8.872], [-9.634, -5.987, -8.873], [-5.779, -5.988, -8.871], [-5.782, -3.854, -7.696], [-1.928, -3.854, -7.697], [-5.779, -7.708, -7.318], [-9.635, -7.707, -7.318], [-7.707, -0.0, -6.047], [-3.853, -0.0, -6.048], [-7.708, -3.854, -6.236], [-3.854, -3.854, -6.237], [-3.854, -5.781, -4.769], [-7.708, -5.781, -4.769], [-7.708, -1.927, -4.769], [-3.854, -1.927, -4.769], [-5.781, -1.927, -3.406], [-1.927, -1.927, -3.406], [-5.781, -5.781, -3.406], [-9.634, -5.781, -3.406], [-5.781, 0.0, -2.044], [-1.927, 0.0, -2.044], [-5.781, -3.854, -2.044], [-1.927, -3.854, -2.044], [-3.854, -3.854, -0.681], [-7.708, -3.854, -0.681], [-7.708, 0.0, -0.681], [-3.854, 0.0, -0.681], [-3.854, -1.927, 0.681], [-7.708, -1.927, 0.681], [-3.854, -5.781, 0.681], [-7.708, -5.781, 0.681], [-9.634, -5.781, 2.044], [-5.781, -5.781, 2.044], [-5.781, -1.927, 2.044], [-1.927, -1.927, 2.044], [-1.927, -3.854, 3.406], [-5.781, -3.854, 3.406], [-5.781, 0.0, 3.406], [-1.927, 0.0, 3.406], [-7.708, -7.708, 4.769], [-3.854, -7.708, 4.769], [-3.854, -3.854, 4.769], [-7.708, -3.854, 4.769], [-7.729, -5.78, 6.126], [-3.84, -5.784, 6.13], [-3.872, -1.928, 6.131], [-7.69, -1.926, 6.136], [-5.787, -5.69, 7.456], [-1.93, -2.018, 7.464], [-9.636, -5.869, 7.531], [-5.778, -1.85, 7.542], [-5.808, -7.703, 8.634], [-9.634, -3.976, 8.853], [-5.77, -3.752, 8.863], [-9.626, -7.71, 9.068], [-4.088, -7.705, 10.169], [-7.704, -3.871, 10.224], [-3.619, -0.002, 10.248], [-3.839, -3.869, 10.244], [-8.462, -1.94, 11.502], [-4.605, -5.783, 11.565], [-3.051, -1.968, 11.581], [-6.924, -5.761, 11.607], [-5.949, -0.025, 13.002], [-5.488, -3.405, 13.533], [-9.039, -3.874, 13.957], [-1.739, -0.058, 14.084], [-7.237, -1.831, 15.702], [-6.17, -4.185, 17.565], [-9.982, -7.196, 17.429], [-2.01, -1.922, 17.744], [-6.852, -6.826, 21.662], [-6.802, -1.792, 21.142], [-3.002, -4.556, 21.674]]}}, {"contact_face": "(100)", "contact_strains_percent": [2.0, 2.0], "area_angstrom2": 59.4, "formula": "Ga32K12P36", "electron_barrier_eV": 0.41, "hole_barrier_eV": 1.82, "interface_energy_J_per_m2": 0.02, "k_mesh": [4, 4, 1], "largest_force_eV_per_angstrom": 0.052, "relaxation_settled": true, "thickest_mixed_layer_angstrom": 0.0, "contact_atoms": 12, "contact_atoms_over_3.6_angstrom_from_the_semiconductors": 4, "structure_from_the_learned_potential": {"lattice_angstrom": [[7.707, 0.0, 0.0], [0.0, 7.707, 0.0], [3.819, 0.019, 36.319]], "species": ["K", "K", "K", "K", "P", "P", "P", "P", "Ga", "Ga", "Ga", "Ga", "P", "P", "P", "P", "Ga", "Ga", "Ga", "Ga", "P", "P", "P", "P", "Ga", "Ga", "Ga", "Ga", "P", "P", "P", "P", "Ga", "Ga", "Ga", "Ga", "P", "P", "P", "P", "Ga", "Ga", "Ga", "Ga", "P", "P", "P", "P", "Ga", "Ga", "Ga", "Ga", "P", "P", "P", "P", "Ga", "Ga", "Ga", "Ga", "P", "P", "P", "P", "Ga", "Ga", "Ga", "Ga", "P", "P", "P", "P", "K", "K", "K", "K", "K", "K", "K", "K"], "cartesian_positions_angstrom": [[1.927, 0.003, -12.641], [5.778, -0.003, -12.681], [1.945, 3.86, -11.473], [5.801, 3.852, -11.503], [-0.004, 6.548, -10.241], [3.855, 6.548, -10.238], [-0.005, 1.154, -10.24], [3.853, 1.154, -10.241], [5.78, 6.006, -8.851], [1.926, 6.01, -8.85], [1.922, 1.7, -8.853], [5.777, 1.701, -8.852], [1.926, 3.853, -7.732], [5.78, 3.851, -7.731], [5.782, 7.707, -7.301], [1.928, 0.002, -7.3], [3.854, 3.854, -6.218], [3.856, 0.001, -6.023], [-0.0, 3.854, -6.218], [0.001, 0.001, -6.023], [3.854, 5.781, -4.769], [3.854, 1.927, -4.769], [0.0, 5.781, -4.769], [0.0, 1.927, -4.769], [5.781, 1.927, -3.406], [5.781, 5.781, -3.406], [1.927, 1.927, -3.406], [1.927, 5.781, -3.406], [5.781, 3.854, -2.044], [5.781, 0.0, -2.044], [1.927, 3.854, -2.044], [1.927, 0.0, -2.044], [0.0, 0.0, -0.681], [0.0, 3.854, -0.681], [3.854, 0.0, -0.681], [3.854, 3.854, -0.681], [0.0, 1.927, 0.681], [0.0, 5.781, 0.681], [3.854, 1.927, 0.681], [3.854, 5.781, 0.681], [1.927, 5.781, 2.044], [1.927, 1.927, 2.044], [5.781, 5.781, 2.044], [5.781, 1.927, 2.044], [1.927, 0.0, 3.406], [1.927, 3.854, 3.406], [5.781, 0.0, 3.406], [5.781, 3.854, 3.406], [3.854, 3.854, 4.769], [3.854, 0.0, 4.769], [7.708, 3.854, 4.769], [7.708, 0.0, 4.769], [3.787, 5.78, 6.142], [3.788, 1.926, 6.142], [7.772, 5.78, 6.142], [7.772, 1.926, 6.142], [5.78, 1.93, 7.335], [5.78, 5.782, 7.335], [1.927, 1.926, 7.636], [1.927, 5.78, 7.636], [5.778, 3.855, 8.63], [5.778, 0.002, 8.628], [1.925, 7.706, 9.123], [1.926, 3.852, 9.122], [7.463, 3.852, 10.202], [4.098, 7.706, 10.204], [7.46, 7.706, 10.203], [4.096, 3.852, 10.205], [4.626, 1.928, 11.594], [6.933, 1.929, 11.593], [4.627, 5.778, 11.592], [6.933, 5.777, 11.596], [1.922, 3.88, 12.864], [1.924, 0.026, 12.831], [5.777, 0.0, 14.001], [5.772, 3.853, 14.042], [8.02, 1.783, 17.41], [3.512, 5.941, 17.412], [7.533, 5.451, 20.253], [3.98, 2.266, 20.259]]}, "structure_relaxed_in_r2scan": {"lattice_angstrom": [[7.707, 0.0, 0.0], [0.0, 7.707, 0.0], [3.844, 0.006, 35.025]], "species": ["K", "K", "K", "K", "P", "P", "P", "P", "Ga", "Ga", "Ga", "Ga", "P", "P", "P", "P", "Ga", "Ga", "Ga", "Ga", "P", "P", "P", "P", "Ga", "Ga", "Ga", "Ga", "P", "P", "P", "P", "Ga", "Ga", "Ga", "Ga", "P", "P", "P", "P", "Ga", "Ga", "Ga", "Ga", "P", "P", "P", "P", "Ga", "Ga", "Ga", "Ga", "P", "P", "P", "P", "Ga", "Ga", "Ga", "Ga", "P", "P", "P", "P", "Ga", "Ga", "Ga", "Ga", "P", "P", "P", "P", "K", "K", "K", "K", "K", "K", "K", "K"], "cartesian_positions_angstrom": [[1.928, -0.002, -12.732], [5.782, 0.0, -12.768], [1.929, 3.852, -11.586], [5.784, 3.854, -11.69], [0.002, 6.533, -10.254], [3.854, 6.54, -10.257], [0.002, 1.166, -10.257], [3.854, 1.174, -10.254], [5.781, 5.991, -8.892], [1.928, 5.996, -8.885], [1.928, 1.711, -8.885], [5.782, 1.716, -8.892], [1.927, 3.853, -7.711], [5.781, 3.854, -7.712], [5.781, 7.707, -7.331], [1.927, -0.0, -7.323], [3.854, 3.853, -6.244], [3.857, 0.0, -6.051], [0.0, 3.854, -6.244], [-0.002, -0.0, -6.051], [3.854, 5.781, -4.769], [3.854, 1.927, -4.769], [0.0, 5.781, -4.769], [0.0, 1.927, -4.769], [5.781, 1.927, -3.406], [5.781, 5.781, -3.406], [1.927, 1.927, -3.406], [1.927, 5.781, -3.406], [5.781, 3.854, -2.044], [5.781, 0.0, -2.044], [1.927, 3.854, -2.044], [1.927, 0.0, -2.044], [0.0, 0.0, -0.681], [0.0, 3.854, -0.681], [3.854, 0.0, -0.681], [3.854, 3.854, -0.681], [0.0, 1.927, 0.681], [0.0, 5.781, 0.681], [3.854, 1.927, 0.681], [3.854, 5.781, 0.681], [1.927, 5.781, 2.044], [1.927, 1.927, 2.044], [5.781, 5.781, 2.044], [5.781, 1.927, 2.044], [1.927, 0.0, 3.406], [1.927, 3.854, 3.406], [5.781, 0.0, 3.406], [5.781, 3.854, 3.406], [3.854, 3.854, 4.769], [3.854, 0.0, 4.769], [7.708, 3.854, 4.769], [7.708, 0.0, 4.769], [3.796, 5.781, 6.144], [3.796, 1.927, 6.145], [7.768, 5.781, 6.144], [7.768, 1.927, 6.144], [5.782, 1.931, 7.379], [5.783, 5.779, 7.379], [1.929, 1.929, 7.66], [1.928, 5.78, 7.659], [5.783, 3.855, 8.679], [5.783, 0.001, 8.671], [1.93, 7.708, 9.111], [1.93, 3.855, 9.115], [7.484, 3.855, 10.263], [4.088, 7.709, 10.257], [7.479, 7.71, 10.257], [4.083, 3.857, 10.264], [4.614, 1.929, 11.632], [6.948, 1.929, 11.635], [4.62, 5.783, 11.636], [6.954, 5.783, 11.631], [1.931, 3.862, 13.085], [1.931, 0.008, 12.968], [5.785, 0.002, 14.146], [5.787, 3.857, 14.204], [8.049, 1.489, 17.569], [3.489, 6.211, 17.557], [7.441, 5.236, 19.144], [4.1, 2.47, 19.138]]}}, {"contact_face": "(310)", "contact_strains_percent": [2.0, -3.2], "area_angstrom2": 44.6, "formula": "Ga24K7P26", "electron_barrier_eV": null, "hole_barrier_eV": null, "interface_energy_J_per_m2": null, "rough_electron_barriers_at_the_semiconductors_upper_and_lower_faces_from_the_field_in_its_middle_eV": null, "k_mesh": [6, 4, 1], "largest_force_eV_per_angstrom": 0.075, "relaxation_settled": true, "thickest_mixed_layer_angstrom": 0.8, "contact_atoms": 7, "contact_atoms_over_3.6_angstrom_from_the_semiconductors": 0, "structure_from_the_learned_potential": {"lattice_angstrom": [[3.854, 3.854, 0.0], [-7.707, 3.854, 0.0], [2.117, 1.767, 30.202]], "species": ["K", "P", "P", "K", "Ga", "Ga", "Ga", "P", "P", "P", "Ga", "Ga", "Ga", "P", "P", "P", "Ga", "Ga", "Ga", "P", "P", "P", "Ga", "Ga", "Ga", "P", "P", "P", "Ga", "Ga", "Ga", "P", "P", "P", "Ga", "Ga", "Ga", "P", "P", "P", "Ga", "Ga", "Ga", "P", "P", "P", "Ga", "Ga", "Ga", "P", "P", "P", "K", "K", "K", "K", "K"], "cartesian_positions_angstrom": [[-5.538, 3.795, -12.261], [-3.882, 6.141, -10.519], [0.033, 5.429, -10.519], [0.01, 1.931, -9.86], [-1.923, 5.782, -9.13], [-4.972, 5.816, -8.576], [-2.722, 1.891, -8.582], [-5.73, 3.831, -7.591], [-1.981, 3.88, -7.592], [1.928, 3.854, -7.452], [-3.856, 3.855, -6.103], [0.058, 0.026, -6.104], [-0.057, 3.829, -6.105], [-3.854, 5.781, -4.769], [0.0, 1.927, -4.769], [-3.854, 1.927, -4.769], [-1.927, 1.927, -3.406], [-1.927, 5.781, -3.406], [1.927, 1.927, -3.406], [-1.927, 3.854, -2.044], [-5.781, 3.854, -2.044], [1.927, 3.854, -2.044], [0.0, 0.0, -0.681], [0.0, 3.854, -0.681], [-3.854, 3.854, -0.681], [0.0, 1.927, 0.681], [-3.854, 1.927, 0.681], [-3.854, 5.781, 0.681], [-1.927, 5.781, 2.044], [1.927, 1.927, 2.044], [-1.927, 1.927, 2.044], [-5.781, 3.854, 3.406], [1.927, 3.854, 3.406], [-1.927, 3.854, 3.406], [0.0, 3.854, 4.769], [-3.854, 3.854, 4.769], [0.0, 0.0, 4.769], [-3.856, 1.909, 6.13], [-3.854, 5.796, 6.127], [-0.002, 1.926, 6.12], [1.923, 2.0, 7.49], [-1.924, 1.858, 7.49], [-1.928, 5.783, 7.509], [-1.955, 3.78, 8.798], [-5.759, 3.931, 8.799], [1.926, 3.853, 8.969], [-7.589, 3.95, 10.27], [-3.856, 3.853, 10.187], [-0.122, 3.76, 10.261], [-3.084, 5.782, 11.555], [-0.77, 5.776, 11.554], [-0.01, 1.932, 11.732], [1.895, 3.879, 13.17], [-5.645, 4.165, 13.454], [-2.052, 3.569, 13.504], [-7.548, 5.642, 17.239], [-0.044, 5.688, 17.922]]}, "structure_relaxed_in_r2scan": {"lattice_angstrom": [[3.854, 3.854, 0.0], [-7.707, 3.854, 0.0], [2.11, 1.764, 30.19]], "species": ["K", "P", "P", "K", "Ga", "Ga", "Ga", "P", "P", "P", "Ga", "Ga", "Ga", "P", "P", "P", "Ga", "Ga", "Ga", "P", "P", "P", "Ga", "Ga", "Ga", "P", "P", "P", "Ga", "Ga", "Ga", "P", "P", "P", "Ga", "Ga", "Ga", "P", "P", "P", "Ga", "Ga", "Ga", "P", "P", "P", "Ga", "Ga", "Ga", "P", "P", "P", "K", "K", "K", "K", "K"], "cartesian_positions_angstrom": [[-5.544, 3.808, -12.176], [-3.883, 6.14, -10.528], [0.035, 5.426, -10.529], [0.005, 1.937, -9.717], [-1.925, 5.78, -9.162], [-4.863, 5.817, -8.496], [-2.834, 1.894, -8.5], [-5.731, 3.817, -7.596], [-1.977, 3.892, -7.594], [1.926, 3.855, -7.465], [-3.856, 3.854, -6.126], [0.044, 0.009, -6.14], [-0.045, 3.844, -6.139], [-3.854, 5.781, -4.769], [0.0, 1.927, -4.769], [-3.854, 1.927, -4.769], [-1.927, 1.927, -3.406], [-1.927, 5.781, -3.406], [1.927, 1.927, -3.406], [-1.927, 3.854, -2.044], [-5.781, 3.854, -2.044], [1.927, 3.854, -2.044], [0.0, 0.0, -0.681], [0.0, 3.854, -0.681], [-3.854, 3.854, -0.681], [0.0, 1.927, 0.681], [-3.854, 1.927, 0.681], [-3.854, 5.781, 0.681], [-1.927, 5.781, 2.044], [1.927, 1.927, 2.044], [-1.927, 1.927, 2.044], [-5.781, 3.854, 3.406], [1.927, 3.854, 3.406], [-1.927, 3.854, 3.406], [0.0, 3.854, 4.769], [-3.854, 3.854, 4.769], [0.0, 0.0, 4.769], [-3.855, 1.912, 6.126], [-3.852, 5.796, 6.125], [-0.001, 1.927, 6.115], [1.922, 1.998, 7.489], [-1.923, 1.855, 7.49], [-1.927, 5.782, 7.508], [-1.952, 3.781, 8.79], [-5.758, 3.928, 8.792], [1.926, 3.852, 8.956], [-7.594, 3.94, 10.257], [-3.854, 3.854, 10.18], [-0.118, 3.767, 10.253], [-3.093, 5.782, 11.54], [-0.766, 5.78, 11.537], [-0.005, 1.928, 11.705], [1.897, 3.879, 13.139], [-5.652, 4.164, 13.442], [-2.047, 3.562, 13.458], [-7.533, 5.629, 17.389], [-0.04, 5.676, 17.968]]}}], "notes_on_the_results": {"why_null": "In cell 3 the contact is so thin that every atom of it touches the semiconductor, so perhaps no metal is left, though that needn't change its barrier.", "notes": ["in cells 1, 2 and 3 the two interfaces together are rich in the semiconductor's anions, as the search could choose among a face's endings and add atoms; a real contact with fewer to draw on could have another barrier", "in 1 of its 3 cells the two crystals have mixed, so the interface isn't abrupt: the barrier there is that of the mixed layer found, and not of the contact's own crystal and face, and the interface energy includes the heat of that reaction, as far as this thin cell and short search let it go", "the search could add or remove atoms at the chemical potentials given, as if from a reservoir, and the interface energy includes what that gained; had the two crystals been their only source, with pure elements left over, the same cells would give 0.29 J/m², or less if those elements reacted in turn", "in cells 2 and 3 the thin contact has sheared, changed its structure or lost its order, as most atoms in its middle have left its crystal's sites, and the interface energy includes what that gained", "in cell 3 every atom of the thin contact touches the semiconductor, so the barrier there is no metal's"]}, "run_times": ["structure search with the learned potential PET-MAD, 3 runs (57 to 83 atoms): 324 to 422 s each on 16 vCPUs (AMD EPYC).", "r²SCAN relaxation in our DFT code, 3 runs (57 to 83 atoms): 50 to 128 s each on 16 vCPUs (AMD EPYC, Intel Xeon).", "r²SCAN single point in our DFT code (83 atoms): 164 s on 16 vCPUs (AMD EPYC).", "r²SCAN single point in our DFT code, 2 runs (57 to 80 atoms): 43 to 161 s each on 16 vCPUs (AMD EPYC, Intel Xeon)."]}